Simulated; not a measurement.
{"formula": "FeNiGa2", "space_group": "P4/mmm", "property": "relaxed structure and formation energy", "method": {"name": "r²SCAN", "program": "dft", "known_error": "On magnetic metals in our tests, it missed measured formation enthalpies by 0.08 eV per atom and volumes by 2% on average. Its competing phases and elements may have used any of our builds. Put on one zero, their energies agreed within 0.13 meV per atom in nine of ten, but about one magnetic run in fifty ended in another state."}, "notes": ["A learned potential took the relaxation's first steps, and DFT finished it. No distortion of lower symmetry was looked for, except any that an order of spins or orbitals brings, so the crystal may be unstable against one.", "The hull is built from a list of measured and predicted phases of these elements, in the same method. Most of those were relaxed by a learned potential and then loosely by DFT, which in a few left the potential's cell as it was.", "In our tests the cohesive energies of 22 transition metals missed by 0.4 eV per atom on average, and a compound carries its elements' errors in proportion.", "The states at the Fermi level are averaged over about 0.1 eV.", "The formation energy is relative to ferromagnetic bcc Fe, ferromagnetic fcc Ni and α-Ga.", "r²SCAN puts the magnetic metals Cr, Fe and Co too low in energy beside many of their compounds, so one that has been made can seem unstable, most of all where that element is among its competing phases. In our tests, the formation energies of CoSb, Co₂P, Zr₂Co, HfCo₂, FeGe, FeSi and Cr₃Si lay about 0.1 to 0.2 eV per atom above measured ones, but those of Pt's alloys with Cr or Fe (CrPt₃, FePt, FePt₃ and Fe₃Pt) lay about as far below.", "r²SCAN can give a metal moments that are too large, or that the real one lacks, and can choose the wrong order."], "structure": {"cell": {"a": 4.095, "c": 2.921}, "sites": [["Fe", "1a", 0, 0, 0], ["Ni", "1c", 0.5, 0.5, 0], ["Ga", "2e", 0, 0.5, 0.5]], "relaxed_in": "r²SCAN", "before_relaxation": {"source": "a calculated one from the Alexandria database", "space_group": "P4/mmm", "cell": {"a": 4.063, "c": 2.951}, "sites": [["Fe", "1a", 0, 0, 0], ["Ni", "1c", 0.5, 0.5, 0], ["Ga", "2e", 0, 0.5, 0.5]]}}, "values": {"formation_energy_eV_per_atom": -0.214, "energy_above_hull_meV_per_atom": 99, "cohesive_energy_eV_per_atom": 3.96, "band_gap_eV": 0.0, "states_at_fermi_level_per_eV_per_atom": 0.27, "unenhanced_sommerfeld_coefficient_mJ_per_K2_per_mol_of_atoms": 0.63, "density_g_per_cm3": 8.61, "volume_Å3_per_atom": 12.24, "magnetic_order": "antiferromagnetic", "kind_of_order_is_decided_in_this_method": true, "net_moment_μB_per_formula_unit": 0.0, "dimensions_of_bonding": 3, "is_polar": false, "nearest_neighbours_Å": {"Fe–Ga": 2.51, "Ni–Ga": 2.51}, "neighbours": {"Fe": "8 Ga at 2.51 Å, 4 Ni at 2.90 Å and 2 Fe at 2.92 Å", "Ni": "8 Ga at 2.51 Å, 4 Fe at 2.90 Å and 2 Ni at 2.92 Å", "Ga": "4 Fe at 2.51 Å, 4 Ni at 2.51 Å and 6 Ga (4 at 2.90 and 2 at 2.92 Å)"}, "lowest_mixture_of_other_formulas": [{"formula": "Ni2Ga3", "space_group": "P-3m1", "share_of_atoms": 0.625, "formation_energy_eV_per_atom": -0.426, "structure_is_from": "the Materials Project"}, {"formula": "Fe3Ga", "space_group": "Pm-3m", "share_of_atoms": 0.278, "formation_energy_eV_per_atom": -0.126, "structure_is_from": "the Materials Project"}, {"formula": "Fe3Ga4", "space_group": "C2/m", "share_of_atoms": 0.097, "formation_energy_eV_per_atom": -0.113, "structure_is_from": "the Materials Project"}], "energy_above_that_mixture_meV_per_atom": 99}, "notes_on_the_results": {"notes": ["Another structure of this formula, one built by analogy in space group Fm-3m, lies 35 meV per atom above the crystal.", "It has no gap, as the valence and conduction bands overlap, by at least 0.60 eV."]}, "run_times": {"relaxation_and_ground_state": ["The learned potential PET-OMat, first guess at the structure, which DFT may not use (4 atoms): 9 s on 4 vCPUs (AMD EPYC).", "r²SCAN single point, 31 runs: from 6 s (4 atoms, 180 k-points, spin-polarised) to 45 s (8 atoms, 864 k-points, spin-polarised) on 4 vCPUs (Intel Xeon), summing to 8.8 min.", "r²SCAN single point, 3 runs (spin-polarised): from 18 s (8 atoms, 880 k-points) to 23 s (16 atoms, 256 k-points, light settings) on 16 vCPUs (Intel Xeon), summing to 62 s.", "r²SCAN relaxation, 2 runs (4 atoms, spin-polarised): 14 s (768 k-points, 4 steps) and 23 s (784 k-points, 11 steps) on 4 vCPUs (Intel Xeon).", "r²SCAN relaxation, 7 runs (spin-polarised): from 11 s (8 atoms, 360 k-points, 6 steps) to 34 s (8 atoms, 880 k-points, 4 steps) on 16 vCPUs (Intel Xeon), summing to 2.3 min.", "r²SCAN single point (8 atoms, 324 k-points, spin-polarised, light settings): 28 s on 4 vCPUs (Intel Xeon).", "r²SCAN single point with band energies, 2 runs (8 atoms, 864 k-points, spin-polarised): 22 s (bands at 215 k-points) and 44 s (bands at 643 k-points) on 16 vCPUs (Intel Xeon).", "r²SCAN single point with band energies, 2 runs (8 atoms, 864 k-points, spin-polarised): 53 s (bands at 15 k-points) and 60 s (bands at 29 k-points) on 4 vCPUs (Intel Xeon).", "Together these used 2.0 vCPU-hours."]}}